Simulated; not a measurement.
{"formula": "SrZr4Se8", "space_group": "R-3m", "property": "plasma frequency and Fermi velocity", "method": {"name": "r²SCAN+rVV10", "program": "The DFT code and BoltzTraP2 26.3.1", "known_error": "In our tests on 28 metals, its plasma frequencies missed the measured ones by 13% in the median and were mostly too high, most of all in the magnets Fe and FeSn, at 1.7 and 2.6 times the measured."}, "notes": ["BoltzTraP2 interpolated the bands from 189 irreducible k-points. The sums over the Fermi surface are at 300 K, without spin–orbit coupling. The plasma frequency is Drude's, unscreened. All electrons are taken to have one mean free path λ, which isn't calculated. Correlations that make electrons heavier are left out."], "structure": {"cell": {"a": 7.556, "c": 21.859}, "sites": [["Sr", "3a", 0, 0, 0], ["Zr", "3b", 0, 0, 0.5], ["Zr", "9d", 0.5, 0, 0.5], ["Se", "6c", 0, 0, 0.2393], ["Se", "18h", 0.1636, 0.8364, 0.5737]], "relaxed_in": "r²SCAN+rVV10", "starting_structure": "a calculated one from the Alexandria database"}, "values": {"plasma_frequency_eV": 2.84, "rms_fermi_velocity_1e5_m_per_s": 4.9, "resistivity_times_mean_free_path_1e-16_ohm_m2": 30.9, "lowest_plasma_frequency_eV": 0.94, "highest_plasma_frequency_eV": 3.41, "resistivity_times_mean_free_path_along_best_axis_1e-16_ohm_m2": 21.5, "resistivity_times_mean_free_path_along_worst_axis_1e-16_ohm_m2": 239}, "ground_state": {"method": "r²SCAN+rVV10", "program": "dft", "energy_above_hull_meV_per_atom": 8, "magnetic_order": "none"}, "notes_on_the_results": {"notes": ["The plasma frequency is 3.41 eV in the ab plane and 0.94 along c, with a root mean square of 2.84. On their own k-mesh, these sums have 0.36 states per eV and atom at the Fermi level.", "The resistivity times λ is 21.5 × 10⁻¹⁶ Ω m² in the ab plane and 239 along c, with a harmonic mean of 30.9."]}, "run_times": {"this_property": ["r²SCAN+rVV10 single point with band energies, 5 runs (13 atoms, 162 k-points): from 11 s (bands at 32 k-points) to 35 s (bands at 320 k-points) on 16 vCPUs (AMD EPYC), summing to 1.9 min.", "BoltzTraP2, band interpolation and Boltzmann transport, 3 runs (13 atoms, 5 bands): from 2 s (32 irreducible k-points) to 2 s (189 irreducible k-points) on 4 vCPUs (AMD EPYC), summing to 6 s.", "Together these used 31 vCPU-minutes."]}}